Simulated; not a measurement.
{"formula": "Hf6MnPt2", "space_group": "Amm2", "property": "orbital make-up of the electronic states", "method": {"name": "r²SCAN, with Löwdin's projections of the states", "program": "our DFT code", "known_error": "In our tests on 61 crystals, our DFT code and VASP agreed within 0.05 eV on a centre and 1 point on a share nine times in ten, but another choice of orbitals often changes a share by 10 to 60% of itself, and typically moves a centre by 0.1 eV, or by 0.3 for an early metal's d and 0.7 for a metal's p."}, "notes": ["Our DFT code projects the states on free atoms' orbitals, made orthogonal by Löwdin's method, and our own script averages over energy, so counts and shares are approximate.", "A shell's centre is the mean energy of the middle 80% of its filled states, over all its element's atoms, and its marks are the means around their 10% and 90% points. Its count includes its share of the bonds, so a formally empty shell has one too.", "Energies are from the Fermi level, and states are counted down to −12 eV, or −17 for Hf 5d. A shell may have gaps between its marks, so its centre is a mean and needn't be a level. Weight in a distant band can pull a mark far out, and the centre too.", "Densities of states are of both spins, and are converged to about 5%, except beside narrow peaks and in dips. Those at the Fermi level are averaged over about 0.1 eV, so beside a steep edge they take in its tail.", "The rest of the states lies in shells that aren't named, such as most elements' outer s, or in no orbital, as between the atoms. Most metals' empty p shells aren't projected on, so their neighbours' counts and shares take in part of that weight.", "These states are calculated without spin–orbit coupling, which would split Hf 5d and Pt 5d."], "caution": "The crystal's structure or ground state is in some doubt; see the notes after the results.", "structure": {"cell": {"a": 3.399, "b": 13.745, "c": 7.383}, "sites": [["Hf", "2a", 0, 0, 0], ["Hf", "2b", 0.5, 0, 0.3604], ["Hf", "4d", 0, 0.1927, 0.3613], ["Hf", "4e", 0.5, 0.1294, 0.7031], ["Mn", "2a", 0, 0, 0.6247], ["Pt", "4e", 0.5, 0.1622, 0.0709]], "relaxed_in": "r²SCAN", "starting_structure": "a calculated one from the Alexandria database"}, "values": {"filled_shells": {"Hf 5d": {"electrons_per_atom": 3.0, "centre_eV": -2.06, "lower_mark_eV": -4.8, "upper_mark_eV": -0.3}, "Mn 3d": {"electrons_per_atom": 6.0, "centre_eV": -1.69, "lower_mark_eV": -2.8, "upper_mark_eV": -0.6}, "Pt 5d": {"electrons_per_atom": 8.8, "centre_eV": -4.07, "lower_mark_eV": -5.0, "upper_mark_eV": -2.4}}, "states_at_the_fermi_level_per_eV_per_atom": 0.99, "mean_states_per_eV_per_atom_in_ranges_from_the_fermi_level": {"−1.5 to 0 eV": 0.94, "−0.3 to 0 eV": 0.99, "0 to 0.3 eV": 0.86, "0 to 1.5 eV": 0.88}, "shares_at_the_fermi_level_percent": {"Hf 5d": 70, "Mn 3d": 8, "Pt 5d": 5, "the rest": 17}, "states_at_the_fermi_level_per_eV_per_atom_of_its_element": {"Hf 5d": 1.03, "Mn 3d": 0.74, "Pt 5d": 0.22}}, "ground_state": {"method": "r²SCAN", "program": "our DFT code", "energy_above_hull_meV_per_atom": 122, "magnetic_order": "ferrimagnetic", "kind_of_order_is_decided_in_this_method": false}, "notes_on_the_results": {"notes": ["Within 1.5 eV of the Fermi level the density of states, per eV and atom and averaged over about 0.1 eV, is highest (1.23) at −0.35 eV. Within 1.5 eV of the Fermi level it is lowest (0.71) at −1.10 eV.", "The remaining notes are on the crystal's structure and ground state.", "The magnetic order is undecided, since the lowest states are too close to rank with confidence. DFT often gives a metal weak moments that the real one lacks, so this one's may not be real."]}, "run_times": {"this_property": ["Our DFT code, r²SCAN single point with density of states (9 atoms, 396 k-points, 1,900-point k-mesh for the density of states, spin-polarised): 3.2 min on 16 vCPUs (AMD EPYC)."]}}